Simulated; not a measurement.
{"formula": "Rb2WF7", "space_group": "Pmn2_1", "property": "refractive index and optical absorption", "method": {"name": "r²SCAN+U by independent particles, moved to HSE06's gap, without excitons, local fields, phonons or spin–orbit coupling", "program": "dft", "known_error": "We have no test on magnets, and in our tests on 54 other crystals with direct gaps over 1.2 eV, it missed the refractive index measured below the gap by 3% on average."}, "notes": ["In a magnet one shift for all transitions is crude, and those within an ion's own shell, which colour many such crystals, are missing. If p, d or f levels of W form a band edge, spin–orbit coupling mixes them, which can brighten a weak or forbidden transition, though not one that parity forbids, and can shrink the spread between polarisations.", "Spin–orbit coupling, which is left out, may change the gap and this spectrum.", "The onsets share the error of HSE06's gap. In our one test on a magnet of a 4d or 5d metal HSE06's gap was about 2 eV wider than the measured one, and in 44 magnetic insulators of 3d metals it missed by 0.7 eV on average.", "Coordinates of k are in the reciprocal axes of the conventional cell.", "The remaining notes are on the crystal's structure and ground state.", "The gap in r²SCAN+U may be too narrow, but a U on Mo or W can also open a gap in a crystal that is really a metal.", "The magnetic orders were compared without spin–orbit coupling, which is strong on W, and can change which is lowest.", "r²SCAN+U can choose the wrong magnetic order, or give one to a crystal that really has none.", "A U can give moments to a compound with one d electron that really has none, as it does the metal SrVO₃, and VO₂, whose ions really pair.", "With a U, an order of the d orbitals can distort a crystal far more than it really does."], "caution": "Some of these results are doubtful; see the notes after them.", "values": {"refractive_index_at_long_wavelengths": 1.51, "electronic_permittivity": 2.27, "refractive_index_at_589_nm": 1.53, "refractive_index_at_589_nm_by_polarisation": {"along a": 1.53, "along b": 1.54, "along c": 1.52}, "birefringence_at_long_wavelengths": 0.023, "birefringence_at_589_nm": 0.016, "abbe_number": null, "onset_of_direct_absorption_at_1_per_μm_eV": 5.83, "onset_above_band_gap_eV": 3.78, "onset_of_direct_absorption_at_10_per_μm_eV": 6.23, "direct_absorption_at_589_nm_per_μm": 0.62, "efficiency_of_an_ideal_solar_cell_0.5_μm_thick_by_direct_absorption_percent": 1.1}, "structure": {"cell": {"a": 6.018, "b": 10.349, "c": 5.873}, "sites": [["Rb", "2a", 0, 0.0063, 0], ["Rb", "2a", 0, 0.3573, 0.4968], ["W", "2a", 0, 0.7593, 0.5088], ["F", "2a", 0, 0.9499, 0.4941], ["F", "4b", 0.193, 0.6089, 0.5231], ["F", "4b", 0.2098, 0.7976, 0.2631], ["F", "4b", 0.2205, 0.8047, 0.741]], "relaxed_in": "r²SCAN+U (U = 3 eV on W)", "starting_structure": "a guess, made by putting other elements into another crystal's structure, and relaxing or resizing it with learned potentials"}, "ground_state": {"method": "r²SCAN+U", "program": "dft", "energy_above_hull_meV_per_atom": 0, "magnetic_order": "ferromagnetic", "kind_of_order_is_decided_in_this_method": false}, "notes_on_the_results": {"notes": ["The least direct gap is 2.09 eV, as in HSE06. The band gap in HSE06 is 2.05 eV, and without phonons nothing is absorbed between the two.", "The transition across r²SCAN+U's least direct gap, at the zone-boundary point k = (0.5, 0, 0.5), is forbidden or nearly so: its Kane energy 2|p|²/m is under 0.01 eV. No transition at that point up to 3.0 eV higher has a mean Kane energy of 1 eV.", "Direct absorption that is under 1 per μm, but can still matter in a thick piece, begins at the least direct gap of 2.09 eV.", "Some polarisation reaches 1 per μm at 2.10 eV, but from 2.15 to 5.82 eV none does, and only at 5.88 eV do they all. By axis, it is first reached at 5.83 eV along a, 5.88 eV along b and 2.10 eV along c. In between, the strongest absorption falls back to 0.00 per μm, at 2.36 eV.", "Up to 9 eV, the mean ε₂, smoothed by 0.1 eV, has peaks of 1.3 at 6.8 eV, 1.1 at 7.3 eV and 0.77 at 8.2 eV.", "Light of 589 nm lies above the direct gap, so the index there is the real part of a complex one, which we haven't tested and which can change fast with the wavelength. The mean index rises by 0.0040 from 656 to 486 nm, for an Abbe number of 133.3, which doesn't count, since the crystal absorbs at or near those wavelengths.", "Sunlight (AM1.5G) offers 13.6 mA/cm² above the band gap of 2.05 eV, of which a film 500 nm thick on a mirror, with no reflection at its front, absorbs 0.7. With only the radiative loss of a perfect absorber with that gap, a film's efficiency would be 1.1%.", "A weaker band lies below the main absorption, and the onset at 1 per μm may be either's.", "The remaining notes are on the crystal's structure and ground state.", "The crystal's relaxation began in space group Pmmn with 20 atoms in the primitive cell, and didn't keep that symmetry.", "The magnetic order is undecided, since the lowest states are too close to rank with confidence."]}, "run_times": {"this_property": ["HSE06 single point with band energies, 2 runs (20 atoms, 18 k-points, bands at 7 k-points, spin-polarised): 1.7 to 1.8 min each on 16 vCPUs (Intel Xeon).", "PBEsol+U single point, 2 runs (20 atoms, 8 k-points, spin-polarised): 8 to 10 s each on 4 vCPUs (Intel Xeon).", "PBEsol+U search for the lowest filling of the orbitals (20 atoms, 8 k-points, spin-polarised, light settings): 2.0 min on 4 vCPUs (Intel Xeon).", "r²SCAN+U single point with independent-particle optics (20 atoms, 96 k-points, 165 bands, k·p interpolation between the k-points, spin-polarised): 1.8 min on 16 vCPUs (Intel Xeon).", "r²SCAN+U single point with independent-particle optics (20 atoms, 96 k-points, 1 k-point for the optics, 42 empty bands, spin-polarised): 80 s on 16 vCPUs (Intel Xeon).", "Together these used 1.9 vCPU-hours."]}}